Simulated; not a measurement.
{"subject": "InAs with Zn on 1.56% of the In sites (2.8×10²⁰ cm⁻³)", "series": ["Dopants on 1.56% of the In sites of InAs (2.8×10²⁰ cm⁻³)", "Zn on In in InAs"], "host": {"name": "InAs", "space_group": "F-43m", "conventional_vectors_ang": {"a": [6.082, 0.0, 0.0], "b": [0.0, 6.082, 0.0], "c": [0.0, 0.0, 6.082]}, "about": "Its lattice was relaxed beforehand in our DFT code, with r²SCAN+rVV10.", "conduction_edge_at": "Γ", "valence_edge_at": "Γ"}, "cell": {"about": "One neutral dopant in a periodic cell with the undoped lattice, so the dopants form an ordered array, all of them substitutional, with no pairs, clusters or compensating defects. It doesn't show whether so much can be dissolved, or how much of it would be active in a real sample. In particular, one neutral dopant can't form a negative DX centre by taking another's electron.", "formula": "In63As64Zn", "nearest_dopants_apart_ang": 17.2, "vectors_ang": [[0.0, 12.165, 12.165], [12.165, 0.0, 12.165], [12.165, 12.165, 0.0]]}, "structure": {"method": "r²SCAN in VASP 6.6.1 (our patched build), on a k-mesh of 3×3×3, through Γ, with our own optimiser. PBEsol first relaxed 6 starts with no symmetry in a cell of 64 atoms: the dopant on its site, with its neighbours moved out or in, with a bond broken in either of two ways, and shaken. r²SCAN then relaxed the lowest few there, each with the symmetry that it nearly had, and the best once more with no symmetry and a bond stretched. The lowest, and up to three others that might be lower at this concentration, were then relaxed in this cell. A form with less symmetry is taken only if it's lower by about 0.03 eV. In r²SCAN, a dopant whose valence differs from the replaced atom's began with a moment, and unless one is given lost it, or was lower without it. A hybrid's own relaxation, which wasn't run, might trap a carrier that this leaves free.", "site": "In site, beside 4 As", "point_group": "-43m", "keeps_the_site's_symmetry": true, "dopant's_move_ang": 0.0, "bonds_ang": ["As 2.476", "As 2.476", "As 2.476", "As 2.476"], "the_replaced_atom's_bonds_ang": ["As 2.634", "As 2.634", "As 2.634", "As 2.634"], "atoms_near_the_dopant_ang": ["Zn 0.000 0.000 0.000", "As 1.430 -1.430 -1.430", "As -1.430 1.430 -1.430", "As -1.430 -1.430 1.430", "As 1.430 1.430 1.430"]}, "lattice_strain": {"method": "r²SCAN in VASP 6.6.1 (our patched build): the doped cell's stress, less the undoped cell's and corrected for the plane waves' cutoff and the forces left on its atoms, over the host's stiffness. This is the strain that would free the cell, to first order, averaged over the dopant's orientations. It includes the free carriers' own effect. The bands below are at the undoped lattice, and the gap's further change is the undoped host's under this strain, in r²SCAN.", "known_error": "Against measured lattices, for 17 dopants in Si, Ge, diamond, GaAs, GaSb and two oxides, the median error in the strain over the dopants' density was 0.25 Å³, or 9%, with every sign right, which passed our check. In those oxides, Nb's in SrTiO₃ was 1% too large, and Sn's in In₂O₃ 37% too small. It has no layered host.", "mean_linear_strain_percent": -0.129, "linear_strain_over_the_dopants'_density_ang3": -4.64, "gap's_further_change_eV": 0.021}, "bands": {"method": "Each method is a self-consistent run in VASP 6.6.1 (our patched build) on the structure above, with a Gaussian smearing of 0.08 eV and no spin–orbit coupling. Our own script unfolds its orbitals by projecting them on the host's Bloch states. A doped cell's band edge is where most of the weight of the host's edge state has gone, so the dopant's own states may lie in the gap beyond it. Where the dopant splits degenerate states, an edge or valley is the mean of those that fold onto one k-point of the cell. Changes are from the same cell with no dopant, and an edge's own shift is against the mean potential at the cores of the host's atoms beyond the dopant's neighbours. A share on an atom is that of the weight within all the atoms' spheres. Carriers count as free where over half of their orbital (or 35%, if that gives a whole number of them) lies on the host's few states nearest the edge, or nearly all on its nearest dozen, and the edge itself holds some. Two filled orbitals that share one such state evenly count as one. The plane waves reach 430 eV, with the PAW files As_GW, In_d_GW and Zn_GW. The undoped host's Fermi surface for that many carriers comes from fine k-meshes of its primitive cell, in the same method, at 0 K, and gives the rigid bands' values. The unfolded band's shift and slope at 4 pairs of k-points then give the values with the dopant, and those with the same carriers in a uniform background in its place. Those points lie away from the array's Bragg planes, on HSE06's surface for the nearest of 0.5, 1, 2 or 3 carriers in the cell. An ordered array also slows an orbital just by mixing in the host's states that it folds nearby, as a random alloy wouldn't. So the slope is divided by that which the same mixture of up to 14 of the nearest would have in the rigid bands. The Fermi level and the edges keep the array's repulsion between those states, except among nearly level ones, whose mean is taken. The optical mass is ne²/ε₀ωp², with ωp unscreened, so a measured plasma edge lies lower by about √ε∞. It has no enhancement by phonons. None of these functionals has the carriers' dynamical screening, which narrows a real doped crystal's gap, and only the hybrid has part of their exchange. The absorption edge is the lowest vertical transition that the carriers don't block, whether or not it's allowed, with no excitons or band tails. The band that holds no carriers is taken to shift as its edge does. The array folds host states near the valence edge onto each other, and the dopant's self-consistent potential mixes them. The scattering potential is the root-mean-square matrix element between those that first become nearly level, about 0.17 eV from the edge and 0.45 Å⁻¹ apart, times the cell's volume. Where a second band is nearly level at the same wavevector, the mean includes the element with it too, which may be zero by symmetry. In the Born approximation the rate of scattering between them goes as its square. It isn't a mobility, and says nothing of scattering between other states. It's left out where the dopant mixes them strongly with further levels.", "known_error": "The masses missed our check against measured plasma energies: for 10 pairs of host and dopant, HSE06's median error was 32%, and the meta-GGAs' 19 to 34%. In HSE06, Mo in In₂O₃ got no mass, and counts as a miss. P in Ge was within 1%, Sn in In₂O₃ about 10% too light, C in GaAs 45% too heavy, and Nb in SrTiO₃ 65% too light. Two labs' masses for Al in ZnO themselves differ by a factor of 1.8. The rise of the absorption edge, or of the Fermi level over the valence edge, missed our check: for 10 donors in oxides and GaN, HSE06's was always above the measured one, by a median of 0.24 eV, or 82%, and the meta-GGAs' by 0.23 to 0.29 eV. It had the right order in 39 of the 41 pairs of one lab's samples that differ by over 0.05 eV. The gap's narrowing by carriers missed our check: for Si in β-Ga₂O₃ and Zn in GaAs, HSE06 gave only about 12% of that inferred from measurements, and the meta-GGAs about 5%. In our tests on F in ZnO and Al in Si, a cutoff of 620 eV with finer grids moved the meta-GGAs' change of gap, Fermi level and mass by at most 1%. For Al in 54 atoms of Si, a finer k-mesh moved HSE06's by 3%, 1% and under 1%. The array's shape matters. For 147 dopants in two shapes of cell, scaled to one concentration, r²SCAN's change of gap differed by a median of 0.012 eV (28% of it), and for one in ten by over 0.04 eV, or more than its own size. Between two shapes of cell, for 120 donors and acceptors in r²SCAN, the dopant's effect on the Fermi level differed by a median of 0.006 eV (2% of its depth), and for one in ten by over 0.04 eV (9%). Its effect on the mass differed by under 4% of the mass for nine in ten. ", "r²SCAN, a meta-GGA": {"k_mesh": "3×3×3, through Γ", "spin": "It was run without spin.", "outcome": "Each dopant gives 1 free hole to the host's valence band, or 2.8×10²⁰ cm⁻³.", "gap_change_eV": -0.002, "conduction_edge": {"shift_eV": 0.028, "weight_kept_percent": 100, "on_the_dopant_percent": 0.6}, "valence_edge": {"shift_eV": 0.029, "weight_kept_percent": 99, "on_the_dopant_percent": 0.8}, "free_holes": {"with_the_dopant": {"fermi_level_below_the_valence_edge_eV": 0.113, "fermi_level_below_the_conduction_edge_eV": 0.246, "absorption_edge's_rise_eV": 0.221, "optical_mass_in_electron_masses": 0.462, "unscreened_plasma_energy_eV": 0.911}, "undoped_in_a_uniform_background": {"gap_change_eV": 0.005, "fermi_level_below_the_valence_edge_eV": 0.115, "absorption_edge's_rise_eV": 0.23, "optical_mass_in_electron_masses": 0.457, "unscreened_plasma_energy_eV": 0.916}, "undoped_with_rigid_bands": {"fermi_level_below_the_valence_edge_eV": 0.115, "absorption_edge's_rise_eV": 0.225, "optical_mass_in_electron_masses": 0.455, "unscreened_plasma_energy_eV": 0.917, "states_at_the_fermi_level_per_eV_cm3": 3.7e+21}, "rigid_bands'_change_with_spin_orbit_coupling": {"fermi_level's_depth_eV": 0.083, "optical_mass_percent": 22}}, "band_at_the_fermi_surface": {"slope_over_the_undoped_band's": 0.99, "at_each_pair_of_k_points": [0.99, 0.99, 0.99, 0.99], "with_only_the_seven_nearest_put_down_to_the_array": 0.98, "with_the_array's_own_slowing": 0.98, "weight_kept_percent": 98, "on_the_dopant_percent": 0.9, "mostly_in_its_shell": "d", "on_the_replaced_atom_when_undoped_percent": 0.4}, "scattering_potential_for_holes_eV_ang3": 36.0}, "TASK, a meta-GGA made for band gaps": {"k_mesh": "3×3×3, through Γ", "spin": "It was run without spin.", "outcome": "Each dopant gives 1 free hole to the host's valence band, or 2.8×10²⁰ cm⁻³.", "gap_change_eV": -0.004, "conduction_edge": {"shift_eV": 0.03, "weight_kept_percent": 100, "on_the_dopant_percent": 0.6}, "valence_edge": {"shift_eV": 0.034, "weight_kept_percent": 99, "on_the_dopant_percent": 0.9}, "free_holes": {"with_the_dopant": {"fermi_level_below_the_valence_edge_eV": 0.117, "fermi_level_below_the_conduction_edge_eV": 0.787, "absorption_edge's_rise_eV": 0.218, "optical_mass_in_electron_masses": 0.446, "unscreened_plasma_energy_eV": 0.926}, "undoped_in_a_uniform_background": {"gap_change_eV": 0.006, "fermi_level_below_the_valence_edge_eV": 0.119, "absorption_edge's_rise_eV": 0.229, "optical_mass_in_electron_masses": 0.441, "unscreened_plasma_energy_eV": 0.932}, "undoped_with_rigid_bands": {"fermi_level_below_the_valence_edge_eV": 0.119, "absorption_edge's_rise_eV": 0.224, "optical_mass_in_electron_masses": 0.44, "unscreened_plasma_energy_eV": 0.933, "states_at_the_fermi_level_per_eV_cm3": 3.6e+21}}, "band_at_the_fermi_surface": {"slope_over_the_undoped_band's": 0.98, "at_each_pair_of_k_points": [0.98, 0.98, 0.99, 0.99], "with_only_the_seven_nearest_put_down_to_the_array": 0.98, "with_the_array's_own_slowing": 0.97, "weight_kept_percent": 98, "on_the_dopant_percent": 1.0, "mostly_in_its_shell": "d", "on_the_replaced_atom_when_undoped_percent": 0.4}, "scattering_potential_for_holes_eV_ang3": 37.0}, "LAK, a meta-GGA made for gaps and bonding": {"k_mesh": "3×3×3, through Γ", "spin": "It was run without spin.", "outcome": "Each dopant gives 1 free hole to the host's valence band, or 2.8×10²⁰ cm⁻³.", "gap_change_eV": -0.009, "conduction_edge": {"shift_eV": 0.026, "weight_kept_percent": 100, "on_the_dopant_percent": 0.6}, "valence_edge": {"shift_eV": 0.035, "weight_kept_percent": 98, "on_the_dopant_percent": 0.9}, "free_holes": {"with_the_dopant": {"fermi_level_below_the_valence_edge_eV": 0.109, "fermi_level_below_the_conduction_edge_eV": 0.695, "absorption_edge's_rise_eV": 0.2, "optical_mass_in_electron_masses": 0.477, "unscreened_plasma_energy_eV": 0.896}, "undoped_in_a_uniform_background": {"gap_change_eV": 0.002, "fermi_level_below_the_valence_edge_eV": 0.111, "absorption_edge's_rise_eV": 0.213, "optical_mass_in_electron_masses": 0.471, "unscreened_plasma_energy_eV": 0.902}, "undoped_with_rigid_bands": {"fermi_level_below_the_valence_edge_eV": 0.111, "absorption_edge's_rise_eV": 0.211, "optical_mass_in_electron_masses": 0.47, "unscreened_plasma_energy_eV": 0.902, "states_at_the_fermi_level_per_eV_cm3": 3.8e+21}}, "band_at_the_fermi_surface": {"slope_over_the_undoped_band's": 0.98, "at_each_pair_of_k_points": [0.98, 0.98, 0.98, 0.99], "with_only_the_seven_nearest_put_down_to_the_array": 0.98, "with_the_array's_own_slowing": 0.97, "weight_kept_percent": 98, "on_the_dopant_percent": 1.0, "mostly_in_its_shell": "d", "on_the_replaced_atom_when_undoped_percent": 0.4}, "scattering_potential_for_holes_eV_ang3": 37.0}, "no_result": {"HSE06": "It wasn't run in this cell."}}, "run_times": ["PBEsol relaxation of a doped cell in VASP, 6 runs (64 atoms): 181 to 321 s each on 16 vCPUs (AMD EPYC).", "r²SCAN relaxation of a doped cell in VASP, 3 runs (64 to 128 atoms): 1,222 to 7,117 s each on 32 vCPUs (AMD EPYC).", "r²SCAN bands of the doped cell in VASP (128 atoms): 9,093 s on 32 vCPUs (AMD EPYC).", "r²SCAN bands of the undoped cell in VASP (128 atoms): 3,815 s on 32 vCPUs (AMD EPYC).", "r²SCAN bands of the undoped cell with carriers in a uniform background in VASP (128 atoms): 4,990 s on 32 vCPUs (AMD EPYC).", "TASK bands of the doped cell in VASP (128 atoms): 6,290 s on 32 vCPUs (AMD EPYC).", "TASK bands of the undoped cell in VASP (128 atoms): 5,457 s on 32 vCPUs (AMD EPYC).", "TASK bands of the undoped cell with carriers in a uniform background in VASP (128 atoms): 5,617 s on 32 vCPUs (AMD EPYC).", "LAK bands of the doped cell in VASP (128 atoms): 7,735 s on 32 vCPUs (AMD EPYC).", "LAK bands of the undoped cell in VASP (128 atoms): 8,144 s on 32 vCPUs (AMD EPYC).", "LAK bands of the undoped cell with carriers in a uniform background in VASP (128 atoms): 6,348 s on 32 vCPUs (AMD EPYC).", "r²SCAN stress of the doped cell in VASP (128 atoms): 6,247 s on 32 vCPUs (Intel Xeon).", "r²SCAN stress of the undoped cell in VASP (128 atoms): 8,102 s on 32 vCPUs (AMD EPYC)."]}